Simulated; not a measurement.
{"formula": "Cu2CoCrO4", "space_group": "P-3m1", "property": "band gap and magnetic moments under pressure", "method": {"name": "r²SCAN+U (U = 2.3 eV on Co and 1 eV on Cr), from cells of slightly less and more volume with the shape and atoms relaxed, at 0 K", "program": "dft", "known_error": "In our tests of r²SCAN on nine mostly stiff crystals without moments, the gap's dE/d ln V was on average 1.0 eV from the measured one and its dE/dP 7 meV per GPa, though a soft crystal's error per GPa can be many times that, and those tests say nothing of a magnet's slopes."}, "notes": ["The remaining notes are on the crystal's structure and ground state.", "r²SCAN binds monovalent Cu in oxides too weakly against divalent Cu and the metal, by about 0.1 eV for each Cu atom in our test against measurement. So it makes Cu₂O unstable against CuO and Cu, though the real one is stable.", "In our tests on oxides, the gap in r²SCAN with a U missed measured ones by 0.5 eV on average, and was about as often too wide as too narrow.", "r²SCAN+U can choose the wrong magnetic order, or give one to a crystal that really has none."], "caution": "The crystal's structure or ground state is in some doubt; see the notes after the results.", "values": {"gap_slope_with_pressure_meV_per_GPa": 10.9, "gap_slope_with_log_volume_eV": -1.89, "least_direct_gap_slope_with_log_volume_eV": -2.07, "log_moment_slope_with_log_volume": 0.35, "hydrostatic_bulk_modulus_GPa": 173}, "structure": {"cell": {"a": 2.898, "c": 11.349}, "sites": [["Cu", "2d", "1/3", "2/3", 0.2453], ["Co", "1a", 0, 0, 0], ["Cr", "1b", 0, 0, 0.5], ["O", "2d", "1/3", "2/3", 0.0841], ["O", "2d", "1/3", "2/3", 0.4078]], "relaxed_in": "r²SCAN+U (U = 2.3 eV on Co and 1 eV on Cr)", "starting_structure": "a calculated one from the Open Quantum Materials Database"}, "ground_state": {"method": "r²SCAN+U", "program": "dft", "energy_above_hull_meV_per_atom": 17, "band_gap_eV": 1.43, "magnetic_order": "antiferromagnetic"}, "notes_on_the_results": {"notes": ["With 2% less and more volume (steps of 0.02 in ln V), and the shape and atoms relaxed, in the same magnetic order, the pressure changes by +3.59 and −3.33 GPa, which is a bulk modulus of 173 GPa. Each 1% of volume changes a by 0.45% and c by 0.09%.", "The r²SCAN+U gap changes by +37 meV when squeezed and by −39 meV when stretched, so dE/d ln V is −1.89 eV and dE/dP is 10.9 meV per GPa.", "The least direct gap changes by +41 meV when squeezed and by −42 meV when stretched, so its dE/d ln V is −2.07 eV and its dE/dP is 11.9 meV per GPa.", "The integral of the spin density's size, which is 0.38 μB per atom, changes by −0.98% when squeezed and by +0.40% when stretched, so d ln m/d ln V is 0.35.", "The remaining notes are on the crystal's structure and ground state.", "A non-collinear magnetic order, of which none was calculated, is likely to be lower.", "In its magnetic order, a distortion strains the crystal by up to 0.2% and shifts atoms by up to 0.02 Å, which is averaged out in the structure that is given."]}, "run_times": {"this_property": ["r²SCAN+U relaxation in a fixed cell, 7 runs (32 atoms, 120 k-points, spin-polarised): from 47 s (1 step) to 4.5 min (5 steps) on 16 vCPUs (AMD EPYC), summing to 14 min.", "r²SCAN+U single point with band energies, 3 runs (32 atoms, 120 k-points, bands at 50 k-points, spin-polarised): 44 to 63 s each on 16 vCPUs (AMD EPYC), summing to 2.6 min.", "Together these used 4.4 vCPU-hours."]}}